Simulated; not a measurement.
{"formula": "MgGeN2", "space_group": "Pna2_1", "property": "point defect", "of": {"defect": "interstitial Ge"}, "method": {"name": "HSE06 supercell at one k-point, with the atoms held where r²SCAN left them after a search in PBEsol, and corrected for its size", "program": "VASP 6.6.1, with our DFT code for the band gap and the permittivities, and pydefect 0.10.1 for the correction", "known_error": "This sort of defect wasn't checked systematically, but donors' levels deeper than 0.1 eV were 0.3 eV from measured ones on average, and anion vacancies' 0.5 eV."}, "notes": ["Charges from +4 to −2 were calculated, in a supercell of 64 atoms whose images lie 10.0 Å apart. There, at one mean-value k-point, away from Γ, VASP relaxed 54 defect structures with PBEsol, and then, with r²SCAN, the best at each charge that the defect held. A relaxation stops, often at its first step in the second functional, once it is predicted to gain under 4 meV more in the first or 8 meV in the second, and that gain is counted. One that runs out of steps may have up to 50 meV left. The size correction (after Kumagai and Oba) uses a static permittivity of 8.0 to 9.4 by axis.", "Each charge's spin was chosen in PBEsol, at a k-point that splits degenerate levels, so a higher one may be the true one. Only its likeliest places were calculated, so a lower one may have been missed. Only the nearest neighbours are listed, so longer bonds may be left out.", "The remaining notes are on the crystal's structure and ground state.", "The gap in r²SCAN is typically 20 to 30% too narrow, by our tests."], "caution": "Some of these results are doubtful; see the notes after them.", "values": {"host_band_gap_eV": 4.14, "stable_charges": [4, 2, 0, -1], "further_charges_may_be_stable": true, "transition_levels": [{"charges": "+4/+2", "above_valence_band_eV": 2.02, "below_conduction_band_eV": 2.12}, {"charges": "+2/0", "above_valence_band_eV": 2.98, "below_conduction_band_eV": 1.16}, {"charges": "0/-1", "above_valence_band_eV": 3.23, "below_conduction_band_eV": 0.91}]}, "structure": {"cell": {"a": 5.497, "b": 6.606, "c": 5.171}, "sites": [["Mg", "4a", 0.0849, 0.1234, 0], ["Ge", "4a", 0.0736, 0.6258, 0.0078], ["N", "4a", 0.0598, 0.6066, 0.3673], ["N", "4a", 0.1006, 0.1439, 0.406]], "relaxed_in": "r²SCAN", "starting_structure": "a calculated one from the Materials Project"}, "ground_state": {"method": "r²SCAN", "program": "our DFT code", "energy_above_hull_meV_per_atom": 0, "magnetic_order": "none"}, "notes_on_the_results": {"notes": ["VASP then ran HSE06 on nine of the defect's structures and on the perfect cell, with the atoms held. Those are the states that were stable in r²SCAN or might become so, and the hybrid hasn't tested any other charge. The valence-band top is the perfect cell's highest level, moved by r²SCAN's step from its k-point to the true top, and the gap of 4.1 eV is HSE06's by our DFT code.", "As the Fermi level rises through the gap, the defect's charge goes from +4 to +2, then 0, then −1. (+4/+2) lies 2.02 eV above the valence-band top and 2.12 eV below the conduction-band bottom. It takes more than one electron at once (negative U), and there the charge +3 lies 0.47 eV higher. (+2/0) lies 2.98 eV above the valence-band top and 1.16 eV below the conduction-band bottom. It takes more than one electron at once, but there the charge +1 lies 0.02 eV higher, so near that a negative U isn't shown. (0/−1) lies 3.23 eV above the valence-band top and 0.91 eV below the conduction-band bottom.", "At a charge of +2, it has 3 N at 1.94 to 2.14 Å, and one Mg atom has moved 0.9 Å away from it. At a charge of 0, it has 1 N at 1.74 Å, and one N atom has moved 1.6 Å away from it. At a charge of +4, it has 4 N at 1.89 to 1.95 Å, and one Mg atom has moved 2.6 Å away from it. At a charge of −1, with one unpaired electron and 69% of the atoms' spin on one Ge and one N, it has 1 N at 1.80 Å, and one N atom has moved 1.7 Å away from it.", "Where this defect's charge is +4, +3, −1 or −2, an atom has left its site, or a carrier lies some way off, so the defect has no clear centre. The size correction's point charge is then put at whichever of several places, among the defect's parts, makes the correction largest. One point charge describes so extended a defect only roughly, so those energies and their levels are less sure.", "At charges of +4, +2, 0 and −2, 16 of the structures began with this Ge exchanged with a nearby Mg. Low-lying results were relaxed at neighbouring charges too. The promising ones were relaxed with r²SCAN too, and were to count only where they lay over 0.05 eV below the best other structure. In VASP's runs with r²SCAN, those led to a lower structure than the rest of the search did, by 2.46 eV at +4, 0.69 eV at +3 and 0.08 eV at +1. At +2 and +1 the hybrid was run both on the best of those structures and on the best other one, and took the lower by its own energies. At +4, +3 and +1 this Ge has taken the place of one Mg, and lies 0.12 to 0.76 Å from that site. So the defect is there really Ge on Mg's site, with an interstitial Mg 2.36 to 2.73 Å away. At +4 that Mg has 6 N at 2.10 to 2.35 Å, 2 Mg at 2.42 Å and 1 Ge at 2.46 Å. No barrier between the forms was calculated, so a higher one may persist, with other levels. Not every stable charge has that form, and a level between two forms holds only in equilibrium, since the atoms have to change places. At +2 a structure with this Ge on Mg's site and one with it as an ordinary interstitial are about equally low, so which of them the defect takes is uncertain. Once this Ge has the site of one Mg, and that atom lies about 3.5 Å away or more, the two are taken as separate defects, and aren't counted here. Those may together cost less.", "HSE06 often makes so wide a gap too narrow, by a few tenths of an eV or, in the widest, by over 2 eV, so levels may lie further from one edge or both than is given, and one just inside the true gap may be missed.", "The remaining notes are on the crystal's structure and ground state.", "An estimate puts this formula's other structure higher. It rests on a stored DFT result in our DFT code's r²SCAN+rVV10, shifted by a fit to the scale of our DFT code's r²SCAN. Only the shift depends on a structure that a learned potential relaxed."]}, "run_times": {"this_property": ["Our DFT code, r²SCAN single point (16 atoms, 54 k-points): 16 s on 4 vCPUs (AMD EPYC).", "Our DFT code, HSE06 single point with band energies (16 atoms, 36 k-points, bands at 1 k-point): 32 s on 16 vCPUs (Intel Xeon).", "Our DFT code, r²SCAN single point with band energies (16 atoms, 108 k-points, bands at 4 k-points): 24 s on 4 vCPUs (AMD EPYC).", "Our DFT code, r²SCAN DFPT Γ-point phonons, permittivity and Born charges with their ground state (16 atoms, 54 k-points, 54-point k-mesh for the density and further k-points of its own for the field's response): 37 s on 16 vCPUs (AMD EPYC).", "pydefect, finite-size charge corrections, 61 runs: 2 to 4 s each on 4 vCPUs, summing to 2.6 min.", "Its runs, timed or not, include those on the perfect crystal, and the semilocal search for the defect's structures."]}}